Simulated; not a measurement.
{"material": "Al0.67Sc0.33N with Mg on 6.25% of the cation sites and compensating vacancies on 2.08% of the N sites, stress-free", "wanted": "its permittivity, stiffness and piezoelectric constants", "series": ["Wurtzites with 3 Mg on cation sites and 1 anion vacancy, in a cell of 48 formula units, stress-free: the host changes", "Al0.67Sc0.33N with 3 X on cation sites and 1 anion vacancy, in a cell of 48 formula units, stress-free: the element X changes", "Al0.67Sc0.33N with 3n Mg on cation sites and n anion vacancies, in a cell of 48 formula units, stress-free: the number n changes"], "method": "Plane-wave PAW DFT in our DFT code, at 0 K, in a neutral periodic cell of 48 formula units, Al29Sc16Mg3N47, with a smooth cutoff centred at 570 eV (510 in HSE06). Structures were searched with the learned potential PET-MAD, and relaxed on the forces of r²SCAN+rVV10. The cations are in one fixed quasi-random arrangement. Vacancies and guest anions are on the lowest sites that a search of the stress-free phase found. The cell's a and c are relaxed, and it keeps its hexagonal shape. Values in r²SCAN, PBEsol, LDA and HSE06 are each relaxed again in that functional, on its own lattice. Gaps are between the last filled and the first empty level on four k-points that include Γ, after a search for lower electronic states. Optical permittivities and Born charges are by perturbation theory, on k-points that our DFT code refines. The ions' harmonic response, the stiffness and the Berry phases are by finite differences on the k-point (¼, ¼, ¼), and in HSE06 on those four points.", "definitions": "Permittivities are relative and at fixed strain, stiffnesses are at fixed field, and piezoelectric constants are the proper ones. All are those of one domain, with no part from moving walls, hopping defects or a change of phase. Axis 3 is c, from a cation to the anion that it bonds along c, and the tensors are averaged about it. d33f = e33/C33 and e31f = e31 − e33·C13/C33 are a clamped film's, kt² = e33²/(e33² + ε₀·ε33·C33), and the sound speed is the longitudinal one at open circuit. The effective polar frequency is that at which one vibration with all the Born charges' strength would give the ions' part of the permittivity. The shifts are means along axis 3, for a field or a strain along it, and linearity is tested only there. Coordinations are Hoppe's effective ones.", "known_errors": ["Mean errors of r²SCAN+rVV10 against measurements at room temperature, with marks that were set beforehand: undoped wurtzites' stiffness, 5% on 15 values (mark 10%); undoped wurtzites' piezoelectric constants, 17% on 6 values (mark 20%); undoped wurtzites' static permittivity, 8% on 5 values (mark 15%); AlScN's stiffness, 5% on 14 values (mark 10%) and 8% on 6 changes with doping (mark 50%); AlScN's piezoelectric constants e, 10% on 11 values (mark 20%) and 22% on 2 changes with doping (mark 50%); AlScN's piezoelectric constants d, 13% on 7 values (mark 30%); d33 in wurtzite alloys other than AlScN, 57% on 4 values (mark 30%), which misses; their gain in d33, 37% on 6 changes with doping (mark 50%); AlN alloys' coupling, 36% on 7 values (mark 30%) and 65% on 2 changes with doping (mark 50%), which misses; AlN alloys' sound speed, 6% on 5 values (mark 7%) and 20% on 3 changes with doping (mark 50%); AlN alloys' static permittivity, 19% on 8 values (mark 20%); wurtzites' optical permittivity, 12% on 11 values (mark 10%) and 37% on 5 changes with doping (mark 50%), which misses.", "For AlN and its alloys alone, the sizes were off by these amounts: static permittivity −35 to +15% (9 values); constants e −13 to +24% (14 values); constants d −22 to +28% (9 values); coupling −4 to +94% (7 values); stiffness −16 to +14% (19 values); optical permittivity −6 to −3% (3 values).", "Most alloys' measured values are films' or resonators', and laboratories differ by up to about half, so that error may not all be the method's. Strained films, GaN's piezoelectric constants and hosts other than AlN, GaN and ZnO weren't checked against measurements.", "Against denser k-meshes, in three alloys, the semilocal permittivities, stiffnesses and e33 moved by 0.2% at most, and the shears' e by under 2%.", "In 8 polar cells VASP, along our DFT code's patterns of shifts, differed on average by 12.6% in the ions' part of ε33, 1.2% in e33 and 0.3% in C33.", "In 12 nitride alloys, the standard deviation between two or three quasi-random arrangements was 0 to 8% in e33, 1 to 12% in d33f and 0 to 5% in ε33."], "phases": {"wurtzite": {"static_permittivity_33": {"r²SCAN+rVV10": 13.4, "r²SCAN": 13.33, "PBEsol": 14.56, "LDA": 14.45, "HSE06": 13.15}, "static_permittivity_11": {"r²SCAN+rVV10": 9.58, "r²SCAN": 9.61, "PBEsol": 10.21, "LDA": 10.02, "HSE06": 9.34}, "optical_permittivity_33": {"r²SCAN+rVV10": 5.35, "r²SCAN": 5.31, "PBEsol": 5.93, "LDA": 5.87, "HSE06": 5.02}, "optical_permittivity_11": {"r²SCAN+rVV10": 5.06, "r²SCAN": 5.03, "PBEsol": 5.54, "LDA": 5.49, "HSE06": 4.77}, "e33_C_per_m2": {"r²SCAN+rVV10": 2.67, "r²SCAN": 2.56, "PBEsol": 2.86, "LDA": 3.05, "HSE06": 2.66}, "e31_C_per_m2": {"r²SCAN+rVV10": -0.68, "r²SCAN": -0.64, "PBEsol": -0.7, "LDA": -0.74, "HSE06": -0.66}, "e15_C_per_m2": {"r²SCAN+rVV10": -0.26, "r²SCAN": -0.24, "PBEsol": -0.26, "LDA": -0.27, "HSE06": -0.25}, "d33_pm_per_V": {"r²SCAN+rVV10": 28.4, "r²SCAN": 25.6, "PBEsol": 39.1, "LDA": 44.3, "HSE06": 28.1}, "d31_pm_per_V": {"r²SCAN+rVV10": -9.9, "r²SCAN": -8.9, "PBEsol": -13.4, "LDA": -15.1, "HSE06": -9.7}, "d15_pm_per_V": {"r²SCAN+rVV10": -2.7, "r²SCAN": -2.6, "PBEsol": -2.9, "LDA": -2.8, "HSE06": -2.6}, "d33f_pm_per_V": {"r²SCAN+rVV10": 14.8, "r²SCAN": 13.86, "PBEsol": 18.2, "LDA": 19.29, "HSE06": 14.74}, "e31f_C_per_m2": {"r²SCAN+rVV10": -2.52, "r²SCAN": -2.33, "PBEsol": -2.93, "LDA": -3.26, "HSE06": -2.49}, "thickness_coupling_kt2_percent": {"r²SCAN+rVV10": 25.0, "r²SCAN": 23.1, "PBEsol": 28.8, "LDA": 31.5, "HSE06": 25.2}, "C33_GPa": {"r²SCAN+rVV10": 181, "r²SCAN": 185, "PBEsol": 157, "LDA": 158, "HSE06": 181}, "C11_GPa": {"r²SCAN+rVV10": 285, "r²SCAN": 284, "PBEsol": 269, "LDA": 282, "HSE06": 287}, "C12_GPa": {"r²SCAN+rVV10": 142, "r²SCAN": 138, "PBEsol": 140, "LDA": 150, "HSE06": 141}, "C13_GPa": {"r²SCAN+rVV10": 125, "r²SCAN": 122, "PBEsol": 122, "LDA": 131, "HSE06": 124}, "C44_GPa": {"r²SCAN+rVV10": 94, "r²SCAN": 94, "PBEsol": 89, "LDA": 94, "HSE06": 96}, "sound_speed_along_c_km_per_s": {"r²SCAN+rVV10": 8.53, "r²SCAN": 8.54, "PBEsol": 8.17, "LDA": 8.24, "HSE06": 8.54}, "gap_eV": {"r²SCAN+rVV10": 1.84, "r²SCAN": 1.92, "PBEsol": 1.49, "LDA": 1.5, "HSE06": 2.61}, "lattice_constants_A": {"r²SCAN+rVV10": [3.29, 4.981], "r²SCAN": [3.291, 5.002], "PBEsol": [3.297, 4.954], "LDA": [3.274, 4.893], "HSE06": [3.291, 4.983]}, "what_explains_them_in_r²SCAN+rVV10": {"c_over_a": 1.514, "mean_u": 0.4007, "least_and_most_buckling_of_a_column_A": [0.02, 0.66], "volume_per_cation_site_A3": 23.34, "density_g_per_cm3": 3.31, "by_element": {"Al": {"coordination": 3.9, "bond_A": 1.905, "bader_charge_e": 2.49, "born_charge_11_33_e": [2.62, 2.76], "shift_against_N_pm_per_MV_per_cm": 0.27, "shift_against_N_pm_per_percent_of_strain": 1.07}, "Sc": {"coordination": 3.9, "bond_A": 2.075, "bader_charge_e": 1.88, "born_charge_11_33_e": [2.98, 3.25], "shift_against_N_pm_per_MV_per_cm": 0.47, "shift_against_N_pm_per_percent_of_strain": 2.34}, "Mg": {"coordination": 3.6, "bond_A": 2.038, "bader_charge_e": 1.67, "born_charge_11_33_e": [1.8, 1.81], "shift_against_N_pm_per_MV_per_cm": 0.41, "shift_against_N_pm_per_percent_of_strain": 1.95}, "N": {"coordination": 3.8, "bond_A": 1.952, "bader_charge_e": -2.28, "born_charge_11_33_e": [-2.74, -2.93]}}, "largest_shear_stress_that_the_held_shape_leaves_GPa": 0.6, "vacancies'_and_guest_anions'_sites": [{"what": "anion vacancy", "bonded_sites": ["Al", "Mg", "Mg", "Sc"], "nearest_dopant_A": 1.9}], "effective_polar_frequency_11_33_per_cm": [597, 476], "ions'_part_of_the_permittivity_33": {"linear": 8.06, "between fields of ±1 MV/cm": 8.04}, "with_the_ions_clamped": {"e33_C_per_m2": -0.46, "C33_GPa": 348}, "ions'_part_of_e33_C_per_m2": {"linear": 3.13, "between strains of ±0.5%": 3.14}}}}, "changes": {"from": "AlN with Sc on 33.3% of the cation sites, stress-free", "the wurtzite phase's static permittivity along c": {"r²SCAN+rVV10": 0.47, "r²SCAN": 0.44, "PBEsol": 0.65, "LDA": 0.69, "HSE06": 0.37, "methods_agree_on_the_sign": "yes"}, "the wurtzite phase's e33, in C/m²": {"r²SCAN+rVV10": 0.15, "r²SCAN": 0.15, "PBEsol": 0.17, "LDA": 0.2, "HSE06": 0.13, "methods_agree_on_the_sign": "yes"}, "the wurtzite phase's d33 with its plane clamped, in pm/V": {"r²SCAN+rVV10": 2.74, "r²SCAN": 2.54, "PBEsol": 3.68, "LDA": 4.0, "HSE06": 2.57, "methods_agree_on_the_sign": "yes"}, "the wurtzite phase's thickness coupling kt², in %": {"r²SCAN+rVV10": 4.0, "r²SCAN": 3.8, "PBEsol": 4.8, "LDA": 5.1, "HSE06": 3.8, "methods_agree_on_the_sign": "yes"}, "the wurtzite phase's C33, in GPa": {"r²SCAN+rVV10": -28, "r²SCAN": -28, "PBEsol": -28, "LDA": -29, "HSE06": -27, "methods_agree_on_the_sign": "yes"}}, "r²SCAN+rVV10_structure_of_the_wurtzite_phase": {"cell_A": [[9.869, 0.0, 0.0], [0.0, 11.395, 0.0], [0.0, 0.0, 9.962]], "fractional_positions": {"Al": "0.0041 0.0048 0.0037; 0.1682 0.2453 0.0032; 0.0032 0.1591 0.2567; 0.9950 0.0052 0.5056; 0.1532 0.2549 0.5038; 0.9968 0.1663 0.7521; 0.1654 0.4130 0.7540; 0.1595 0.9235 0.2570; 0.9965 0.4997 0.5157; 0.9989 0.6714 0.7451; 0.1624 0.9212 0.7502; 0.3333 0.1709 0.2649; 0.5066 0.4087 0.2613; 0.5110 0.2487 0.5025; 0.3359 0.4949 0.0092; 0.5008 0.7543 0.0000; 0.5098 0.9216 0.2597; 0.5136 0.7532 0.5062; 0.5013 0.9149 0.7461; 0.8388 0.2063 0.0176; 0.6657 0.1603 0.2612; 0.6736 0.9975 0.5078; 0.8334 0.2405 0.5076; 0.6754 0.1613 0.7487; 0.8355 0.9227 0.2589; 0.6695 0.5080 0.5100; 0.8326 0.7518 0.5088; 0.6716 0.6772 0.7542; 0.8405 0.9232 0.7481", "Sc": "0.1554 0.4109 0.2351; 0.9968 0.4968 0.9687; 0.1678 0.7550 0.9980; 0.1596 0.7535 0.4929; 0.3304 0.0017 0.0082; 0.5006 0.2523 0.0022; 0.3357 0.9998 0.4839; 0.3300 0.1660 0.7340; 0.5020 0.4166 0.7396; 0.3412 0.6731 0.2420; 0.3300 0.4943 0.4843; 0.3374 0.6669 0.7441; 0.6651 0.9957 0.9929; 0.8283 0.4097 0.2619; 0.8382 0.7612 0.9935; 0.6714 0.6718 0.2464", "Mg": "0.9936 0.6673 0.2518; 0.8298 0.4099 0.7001; 0.6345 0.5173 0.0007", "N": "0.9987 0.0028 0.1954; 0.1663 0.2310 0.1945; 0.9962 0.1664 0.4456; 0.1412 0.4124 0.4443; 0.0026 0.0054 0.6949; 0.1465 0.2564 0.6938; 0.0039 0.1705 0.9460; 0.1779 0.4087 0.9536; 0.9816 0.4958 0.1727; 0.1666 0.7648 0.2092; 0.9841 0.6569 0.4645; 0.1484 0.9289 0.4438; 0.0065 0.5030 0.7165; 0.1579 0.7591 0.7074; 0.0029 0.6663 0.9353; 0.1558 0.9291 0.9410; 0.3372 0.0045 0.2286; 0.5023 0.2446 0.2158; 0.3304 0.1872 0.4594; 0.5198 0.4112 0.4557; 0.3328 0.9866 0.6956; 0.5183 0.2388 0.6925; 0.3246 0.1708 0.9435; 0.4851 0.4180 0.9432; 0.3448 0.4876 0.2075; 0.5054 0.7709 0.1884; 0.3497 0.6755 0.4568; 0.5214 0.9121 0.4482; 0.3175 0.4917 0.6905; 0.5155 0.7574 0.6941; 0.3454 0.6577 0.9648; 0.4922 0.9082 0.9353; 0.6693 0.0035 0.2043; 0.8343 0.2318 0.1979; 0.6710 0.1613 0.4504; 0.8315 0.4124 0.4785; 0.6694 0.9978 0.7019; 0.8350 0.2325 0.6951; 0.6798 0.1723 0.9395; 0.6581 0.4907 0.1994; 0.8345 0.7700 0.1980; 0.6722 0.6687 0.4566; 0.8363 0.9190 0.4532; 0.6692 0.5192 0.7014; 0.8364 0.7584 0.7037; 0.6601 0.6816 0.9444; 0.8490 0.9353 0.9364"}}, "run_times": ["one phase's search with PET-MAD, and its r²SCAN+rVV10 relaxations in our DFT code, 2 runs (95 atoms): 404 to 759 s each on 8 vCPUs (Intel Xeon).", "r²SCAN+rVV10 relaxations and responses to fields and strains, for 1 phase, in our DFT code (95 atoms): 655 s on 16 vCPUs (AMD EPYC).", "the phases relaxed again in r²SCAN, in our DFT code, with steps from PET-MAD (95 atoms): 144 s on 8 vCPUs (Intel Xeon).", "r²SCAN relaxations and responses to fields and strains, for 1 phase, in our DFT code (95 atoms): 761 s on 16 vCPUs (Intel Xeon 6975P-C).", "the phases relaxed again in PBEsol, in our DFT code, with steps from PET-MAD (95 atoms): 40 s on 8 vCPUs (AMD EPYC).", "PBEsol relaxations and responses to fields and strains, for 1 phase, in our DFT code (95 atoms): 638 s on 16 vCPUs (Intel Xeon 6975P-C).", "the phases relaxed again in LDA, in our DFT code, with steps from PET-MAD (95 atoms): 127 s on 8 vCPUs (Intel Xeon).", "LDA relaxations and responses to fields and strains, for 1 phase, in our DFT code (95 atoms): 435 s on 16 vCPUs (AMD EPYC).", "HSE06 relaxations and responses to fields and strains, for 1 phase, in our DFT code (95 atoms): 7,411 s on 16 vCPUs (Intel Xeon 6975P-C)."]}